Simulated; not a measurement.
{"formula": "Ba2Pd6SbP", "space_group": "R-3m", "property": "plasma frequency and Fermi velocity", "method": {"name": "r²SCAN", "program": "The DFT code and BoltzTraP2 26.3.1", "known_error": "In our tests on 28 metals, its plasma frequencies missed the measured ones by 13% in the median and were mostly too high, most of all in the magnets Fe and FeSn, at 1.7 and 2.6 times the measured."}, "notes": ["BoltzTraP2 interpolated the bands from 288 irreducible k-points. The sums over the Fermi surface are at 300 K, without spin–orbit coupling. The plasma frequency is Drude's, unscreened. All electrons are taken to have one mean free path λ, which isn't calculated. Correlations that make electrons heavier are left out."], "values": {"plasma_frequency_eV": 2.83, "rms_fermi_velocity_1e5_m_per_s": 3.58, "resistivity_times_mean_free_path_1e-16_ohm_m2": 24.4, "lowest_plasma_frequency_eV": 2.32, "highest_plasma_frequency_eV": 3.05, "resistivity_times_mean_free_path_along_best_axis_1e-16_ohm_m2": 21.5, "resistivity_times_mean_free_path_along_worst_axis_1e-16_ohm_m2": 33.2}, "structure": {"cell": {"a": 6.547, "c": 17.937}, "sites": [["Ba", "6c", 0, 0, 0.2804], ["Pd", "18h", 0.1455, 0.8545, 0.1148], ["Sb", "3a", 0, 0, 0], ["P", "3b", 0, 0, 0.5]], "relaxed_in": "r²SCAN", "starting_structure": "a calculated one from the Alexandria database"}, "ground_state": {"method": "r²SCAN", "program": "dft", "energy_above_hull_meV_per_atom": 18, "magnetic_order": "none"}, "notes_on_the_results": {"notes": ["The plasma frequency is 3.05 eV in the ab plane and 2.32 along c, with a root mean square of 2.83. On their own k-mesh, these sums have 0.53 states per eV and atom at the Fermi level.", "The resistivity times λ is 21.5 × 10⁻¹⁶ Ω m² in the ab plane and 33.2 along c, with a harmonic mean of 24.4."]}, "run_times": {"this_property": ["r²SCAN single point with band energies (10 atoms, 6×6×6 k-mesh, bands at 44 k-points): 21 s on 4 vCPUs (AMD EPYC).", "r²SCAN single point with band energies, 4 runs (10 atoms, 6×6×6 k-mesh): from 10 s (bands at 111 k-points) to 19 s (bands at 320 k-points) on 16 vCPUs (AMD EPYC), summing to 60 s.", "BoltzTraP2, band interpolation and Boltzmann transport, 3 runs (10 atoms, 4 bands): from 3 s (111 irreducible k-points) to 4 s (288 irreducible k-points) on 4 vCPUs (AMD EPYC), summing to 11 s.", "Together these used 18 vCPU-minutes."]}}